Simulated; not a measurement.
{"formula": "WB", "space_group": "I4_1/amd", "property": "the elastic constants, and the bulk, shear and Young's moduli", "method": {"name": "small strains, starting from the crystal as relaxed in rVV10", "program": "VASP 6.6.1", "run_in": "rVV10", "as_run": ["VASP strained the relaxed crystal, in rVV10."], "in_general": "The cell is strained slightly along each independent direction, its atoms are relaxed, and the elastic constants are read from the stresses, in the ground state's own method and magnetic order. The moduli are Hill's means for a dense polycrystal at 0 K. They say how a perfect crystal gives at first, and nothing of when it yields or breaks. Our DFT code, VASP or ABINIT gives the forces and stresses, and our own scripts fit the constants to them. Outside our DFT code they also relax the atoms, and they correct VASP's stress for its cutoff."}, "notes": ["VASP strained the relaxed crystal, in rVV10."], "values": {"bulk_modulus_in_GPa": 338, "shear_modulus_in_GPa": 200, "Young's_modulus_in_GPa": 502}, "structure": {"origin_choice": 2, "cell": {"a": 3.156, "c": 17.079}, "sites": [["W", "8e", 0, 0.25, 0.0719], ["B", "8e", 0, 0.25, 0.2191]], "relaxed_in": "rVV10", "starting_structure": "a measured one from the Crystallography Open Database"}, "notes_on_the_results": {"notes": ["Elastic constants in GPa (atoms relaxed under strains of about 2%, x along a and y in the plane of a and b): C₁₁ = 549, C₁₂ = 233, C₁₃ = 231, C₃₃ = 551, C₄₄ = 225, C₆₆ = 251.", "A polycrystal, by Hill's mean: bulk modulus 338 GPa, shear modulus 200 GPa, Young's modulus 502 GPa, Poisson's ratio 0.25."]}, "run_times": {"this_calculation": ["The learned potential PET-OMat, finite-difference Hessian to precondition DFT's relaxation, 4 runs (8 atoms): 9 to 10 s each on 4 vCPUs (AMD EPYC), summing to 37 s.", "VASP, rVV10 relaxation in a fixed cell for the elastic constants, 4 runs (8 atoms, 21×21×21 k-mesh): from 25 min (3 steps) to 88 min (4 steps) on 16 vCPUs, summing to 3.5 h.", "Together these used 57 vCPU-hours."]}}